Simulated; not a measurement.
{"formula": "La2MoO6", "space_group": "I4_1/acd", "property": "point defect", "of": {"defect": "Mo on La's site"}, "method": {"name": "r²SCAN supercell at one k-point, searched from several starting structures in PBEsol, relaxed in VASP, given its energies by single points in our DFT code, corrected for its size, and set against HSE06's band edges", "program": "VASP 6.6.1 for the supercells' structures, with our DFT code for their energies, our DFT code for the band edges and the permittivity, and pydefect 0.10.1 for the correction", "known_error": "This sort of defect wasn't checked systematically, but donors' levels deeper than 0.1 eV were 0.4 eV from measured ones on average, and anion vacancies' 0.6 eV; formation energies were 0.5 eV off for Schottky and Frenkel pairs, nearly all in halides, and a like calculation of neutral oxygen vacancies was 0.8 eV off. All those tests but the oxygen vacancies' had VASP's energies for the supercells, and not our DFT code's. The cells weren't relaxed again in our DFT code, which would usually change the energies only slightly. A capture's relaxation and emission peak are more sensitive to that."}, "notes": ["Charges from +3 to −1 were calculated, in a supercell of 144 atoms whose images lie 11.6 Å apart. There, at one mean-value k-point, away from Γ, VASP relaxed 20 defect structures with PBEsol, and then, with r²SCAN, the best at each charge that the defect held. A relaxation stops, often at its first step in the second functional, once it is predicted to gain under 4 meV more in the first or 8 meV in the second, and that gain is counted. One that runs out of steps may have up to 50 meV left. The size correction (after Kumagai and Oba) uses a static permittivity of 13.6 to 15.5 by axis.", "The remaining notes are on the crystal's structure and ground state.", "In a wide-gap oxide of Ti, V, Nb, Ta, Mo or W, the gap in r²SCAN is typically 0 to 15% below the measured edge of absorption, by our tests."], "caution": "Some of these results are doubtful; see the notes after them.", "structure": {"origin_choice": 2, "cell": {"a": 5.8, "c": 32.116}, "sites": [["La", "16d", 0, 0.25, 0.0385], ["Mo", "8a", 0, 0.25, 0.375], ["O", "16e", 0.2439, 0, 0.25], ["O", "32g", 0.1667, 0.0816, 0.8398]], "relaxed_in": "r²SCAN", "starting_structure": "a calculated one from the Materials Project"}, "values": {"host_band_gap_eV": 4.0, "stable_charges": [3, 2, 1, 0], "transition_levels": [{"charges": "+3/+2", "above_valence_band_eV": 2.47, "below_conduction_band_eV": 1.53}, {"charges": "+2/+1", "above_valence_band_eV": 2.56, "below_conduction_band_eV": 1.45}, {"charges": "+1/0", "above_valence_band_eV": null, "below_conduction_band_eV": null}], "formation_energy_with_fermi_level_at_valence_band_top_eV": {"+3": -5.98, "+2": -3.5, "+1": -0.95, "0": null}, "formation_energy_with_fermi_level_in_mid_gap_eV": 0.03, "growth_for_these_energies": {"favours_the_defect": "most", "chemical_potentials_from_elements_at_0_K_eV": {"Mo": -0.59, "La": -5.41}, "in_equilibrium_with": ["solid MoO₂ from the Materials Project"]}, "opposite_growth": {"chemical_potentials_from_elements_at_0_K_eV": {"Mo": -6.9, "La": -7.56}, "in_equilibrium_with": ["O₂ gas at 1000 K and 1 bar", "solid La₂O₃ from the Materials Project"], "adds_to_formation_energy_eV": 4.16}, "unpaired_electrons": {"+3": 0, "+2": 1, "+1": null, "0": null}, "capture_of_a_carrier": {"charge_before": 2, "captures": "hole", "zero_phonon_line_eV": 2.47, "relaxation_energy_eV": 1.01, "mean_phonon_energy_meV": 72, "huang_rhys_factor": 14.0, "classical_barrier_to_nonradiative_capture_eV": 0.53, "emission_peak_if_radiative_eV": 1.46, "emission_width_at_300_K_eV": 0.67}}, "ground_state": {"method": "r²SCAN", "program": "our DFT code", "energy_above_hull_meV_per_atom": 0, "magnetic_order": "none"}, "notes_on_the_results": {"notes": ["Aligned by the mean electrostatic potential, HSE06's valence-band top lies 0.62 eV below r²SCAN's, and its conduction-band bottom 0.33 eV above r²SCAN's, whose gap is 3.05 eV with the supercell's settings. Unless it is said below, a deep level stays put while those edges move, so its depth changes by that edge's shift.", "The formation energies and levels are from single points in our DFT code with r²SCAN, at the same k-point, on the structures that VASP relaxed: the perfect cell's and the defect's at charges of +3, +2, +1 and 0. The elements' energies are our DFT code's too, as the chemical potentials are. The structures, the spins, the orbitals that decide which states count and the relaxation that follows a capture are VASP's. So are r²SCAN's own gap and band edges above, and the energy by which the perfect crystal traps a carrier, which therefore compares only roughly with the energies here.", "At a charge of +3, it has 5 O at 1.78 to 1.90 Å, where La had 8 O at 2.37 to 2.72 Å (of which 3 O are now 3.46 to 3.54 Å away), and lies 0.7 Å off the site, and one O atom has moved 1.5 Å towards the defect's site. At a charge of +2, with one unpaired electron and 83% of the atoms' spin on one Mo, it has 5 O at 1.81 to 2.00 Å, where La had 8 O at 2.37 to 2.72 Å (of which 3 O are now 3.41 to 3.51 Å away), and lies 0.6 Å off the site, and one O atom has moved 1.3 Å towards the defect's site. At a charge of +1, it has 4 O at 1.90 Å, where La had 8 O at 2.37 to 2.72 Å (of which 4 O are now 3.60 Å away), and lies 0.8 Å off the site. At a charge of 0, with one unpaired electron and 79% of the atoms' spin on one Mo, it has 4 O at 1.89 to 2.03 Å, where La had 8 O at 2.37 to 2.72 Å (of which 4 O are now 3.66 Å away), and lies 0.9 Å off the site.", "At a charge of +2 the defect can capture a hole from the valence-band top, which frees 2.47 eV. The atoms then move, by 2.3 amu^½ Å in mass-weighted distance, and give 1.01 eV to phonons, so the emission peaks at 1.46 eV. Of that relaxation, 0.28 eV is the correction for the cell's size, mostly for the ions' polarisation beyond it. The motion and its forces are only those within the cell. By the forces that set off that motion, the phonons' mean energy is 72 meV, and so the Huang–Rhys factor is 14. That makes the band 0.63 eV wide at half its height in the cold, and 0.67 eV at 300 K. The two states' parabolas cross 0.53 eV up, which is the classical barrier to capture without light. Any error in HSE06's gap passes into these energies. Stiff modes rule the phonons' mean energy, so the Huang–Rhys factor is a lower bound. This isn't the light of a transition within Mo's own d or f shells, which wasn't calculated. The hole is taken from its band's edge, though by this method it first traps itself in this crystal, by 0.57 eV, which would lower the zero-phonon line by as much. In our tests in GaN, this method's emission peaks were 0.15 to 0.9 eV too low.", "Where Mo has a partly filled d or f shell, its levels are less sure, since r²SCAN misplaces such a shell. The spin isn't settled, since with two unpaired electrons the charge of +1 lies only about 0.06 eV higher than with none.", "O₂ is taken as no richer than at 1000 K and 1 bar, and all else is at 0 K. With the Fermi level near enough to the valence-band top its energy is below zero, so it would form until it had pushed the Fermi level back.", "The charge +2 is stable by only 0.04 eV, which is within this method's error, so it may not be stable at all. Each charge's spin was chosen at a k-point that splits degenerate levels, and in PBEsol unless another came close there, so a higher one may be the true one. Only the nearest neighbours are listed, so longer bonds may be left out. In such a compound of Mo, HSE06's gap may be too wide as well as too narrow, and the levels' depths err with it. The edges' error also passes into the formation energies of charged states, and of those with a shallow or localised carrier.", "At some charges this defect may be lower with a carrier that traps itself beside it, since such a trap wasn't sought at every charge. So the values that this is likeliest to change aren't given, and the others are for the structures that were found."]}, "run_times": {"this_property": ["Our DFT code, r²SCAN single point, 6 runs: from 23 s (36 atoms, 25 k-points) to 6.8 min (144 atoms, 1 k-point, spin-polarised) on 4 vCPUs, summing to 18 min.", "Our DFT code, HSE06 single point with band energies (36 atoms, 25 k-points, bands at 3 k-points): 5.9 min on 16 vCPUs (AMD EPYC).", "Our DFT code, r²SCAN single point with band energies (36 atoms, 49 k-points, bands at 4 k-points): 15 s on 16 vCPUs (AMD EPYC).", "Our DFT code, r²SCAN DFPT Γ-point phonons, permittivity and Born charges with their ground state (36 atoms, 25 k-points, further k-points of its own for the field's response): 2.3 min on 16 vCPUs (AMD EPYC).", "pydefect, finite-size charge corrections, 24 runs: 2 to 4 s each on 4 vCPUs, summing to 66 s.", "Its runs, timed or not, include those on the perfect crystal, and any on an element, but not those behind its hull of competing phases."]}}